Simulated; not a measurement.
{"formula": "MgAgGa", "space_group": "P-6m2", "property": "electric field gradients and quadrupole couplings", "method": {"name": "r²SCAN", "program": "dft", "known_error": "In our tests on 74 crystals, 83 quadrupole couplings of various elements lay typically 10% from the measured ones, and within 25% four times in five, though small ones can be far off."}, "notes": ["The gradients are for atoms at rest. Vzz is the tensor's principal value of largest size. A coupling is the size of eQVzz/h, for the isotope's tabulated quadrupole moment Q (Stone, IAEA, INDC(NDS)-0833, 2021)."], "caution": "Some of these results are doubtful; see the notes after them.", "structure": {"cell": {"a": 4.504, "c": 3.079}, "sites": [["Mg", "1a", 0, 0, 0], ["Ag", "1d", "1/3", "2/3", 0.5], ["Ga", "1f", "2/3", "1/3", 0.5]], "relaxed_in": "r²SCAN", "starting_structure": "a calculated one from the Alexandria database"}, "values": {"sites": {"Mg": {"Vzz_1e21_V_per_m2": -0.1, "asymmetry": 0.0, "isotope": "25Mg", "quadrupole_coupling_size_MHz": 0.499, "highest_NQR_line_MHz": 0.15}, "Ag": {"Vzz_1e21_V_per_m2": 7.21, "asymmetry": 0.0}, "Ga": {"Vzz_1e21_V_per_m2": 8.35, "asymmetry": 0.0, "Vzz_axis": "along c", "isotope": "69Ga", "quadrupole_coupling_size_MHz": 34.5, "highest_NQR_line_MHz": 17.3}}}, "ground_state": {"method": "r²SCAN", "program": "dft", "energy_above_hull_meV_per_atom": 18, "magnetic_order": "none"}, "notes_on_the_results": {"notes": ["By Löwdin's projections, Ga's p orbital along the axis of Vzz holds 0.79 electrons, and the two across it 1.13 each on average. These counts move charge from anions to cations, so they compare only between sites with like neighbours, and to about 0.03 electron. In our tests such counts followed large changes of a gradient, but not always those of about 10%.", "At Mg and Ag, a coarser mesh of k-points may change the gradient by up to a quarter, or by 0.04 × 10²¹ V/m² where it is small.", "The remaining notes are on the crystal's structure and ground state.", "The crystal lies 18 meV per atom above another structure of this formula, one built by analogy with a form of MgAuGa, in space group P-62m."]}, "run_times": {"this_property": ["r²SCAN single point with electric field gradients (3 atoms, 22,500 k-points): 12 s on 16 vCPUs (AMD EPYC).", "r²SCAN single point with electric field gradients (3 atoms, 8,424 k-points): 19 s on 4 vCPUs (AMD EPYC).", "r²SCAN single point (3 atoms, 4,950 k-points): 28 s on 4 vCPUs (Intel Xeon).", "Together these used 6.3 vCPU-minutes."]}}